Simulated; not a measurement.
{"material": "amorphous SiO₂/largely crystalline HfO₂ with an oxide layer of Lu, at 3.6×10¹⁴ cations/cm²", "family": "thinner and thicker dipole layers between amorphous silica and largely crystalline hafnia", "design": {"dopant": "Lu", "codopant": null, "share": 50, "cations": 4}, "added_cations_1e14_per_cm2": {"Lu": 3.63}, "method": "Learned potentials made this structure. NEP89 quenched the two films, and PET-MAD relaxed them, and then, with every mass set to 25 u, melted the middle of the stack at 5000 K, held it at 3200 K for 4.5 ps, cooled it to 1400 K in 9 ps and then to 100 K, and relaxed it. r²SCAN at 500 eV (PAW, Γ point, dipole correction) then relaxed it for up to 12 steps, towards 0.12 eV/Å. Atoms tagged 0 stayed where the potentials put them, and those tagged 2 moved as one body. The undoped stacks' and crystalline oxides' values were calculated beforehand in the DFT code, with the same PAW files. A threshold shift is the vacuum step of a blank, which is the same stack with a layer of HfO₂, less this stack's. The blank's layer has as many cations as this one. What HSE06 adds to the blank is taken from a blank with eight. No cell was tested for whether bonds still join the silica to the hafnia.", "check_against_measurements": "At this dose the method failed its check. With La, Al and Y, mean shifts from the blank were 0.165 V off, where predicting no shift gives 0.166, though the three came out in the measured order. From the stack with no layer, which wasn't the check's zero, they were 0.05 V off. The measured values were interpolated or scaled from other doses, and the other elements and quantities are unchecked at this one. No measured shift was compared for Lu.", "limits": "There is no silicon channel, gate metal or fixed charge, and the layer was put at the interface by hand. The potentials have no explicit long-range electrostatics. PET-MAD's energies favour large dipoles more than r²SCAN's do, so it probably exaggerates differences between layers. The slab's free faces can set its gap. The melt's height is fixed by an assumed volume for each oxide, which the added thickness mostly repeats.", "note": "This is one small glass. Its step scatters from glass to glass by 0.6 to 1.2 V, depending on the layer, so only the mean of many is a prediction. A state's shares are as the DFT code divides it among the atoms, and another division would give other shares.", "zero_of_the_shifts": "The blank only adds HfO₂ to HfO₂, which should shift nothing, yet its vacuum step lies 0.21 ± 0.05 V from that of the stack with no layer, for an unknown cause. So the zero of these shifts is unsure by about that much, and those from the blank were mostly more negative than the measured ones. This layer's mean shift is negative from the blank and positive from the stack with no layer, so the calculation doesn't show which way it moves a threshold.", "threshold_shift_of_all_cells_V": {"mean": -0.047, "standard_error": 0.087, "cells": 128, "mean_from_the_stack_with_no_layer": 0.166}, "r2SCAN": {"vacuum_step_hafnia_less_silica_eV": -2.704, "slab_gap_eV": 3.41, "highest_filled_state_shares": {"O": 0.93, "Si": 0.03, "Hf": 0.01, "Lu": 0.03}, "lowest_empty_state_shares": {"O": 0.39, "Si": 0.0, "Hf": 0.57, "Lu": 0.04}, "threshold_shift_V": 0.912, "largest_force_left_eV_per_angstrom": 0.1, "dopants": {"Lu": {"effective_coordination_number": 4.67, "oxygen_bond_angstrom": 2.162, "share_of_its_oxygens_on_Si": 0.58, "share_of_its_oxygens_on_Hf": 0.58}}, "Si_O_Si_bridges": 40, "oxygens_on_one_Si": 16, "O_O_bonds": 0}, "structure_from_the_learned_potentials": {"cell_angstrom": [10.5, 10.5, 28.0], "elements": "O Si O O O O O O O O O O O Si Si Si O O Si Si O O O O Si Si O Si Si O Si O Si O O O O Si O Si Si O O O Si O O O O O Si O O O O O O O Si O Si O Si O O Si Si Si Si O O O O Hf O O O Hf O O O Hf O O Hf O O Hf Hf O O Hf O O O O Hf O O O O Hf Hf O Hf O Hf Hf O Hf O O O Hf O O Hf O O Hf O O O Hf Hf O Hf O O O O Hf Hf O O Hf O O O O O Hf O O O O O Lu Lu O Lu O Lu O", "tags": "1001100011101111001100100000111001101100011111010110100111100001110011001211212221112211222111111221212222212112122211212211211122122112211122211111111111", "positions_angstrom": [[9.523, 0.183, 12.287], [8.002, 7.991, 6.125], [7.133, 3.147, 7.496], [7.838, 6.628, 9.561], [1.229, 7.009, 10.464], [8.863, 3.274, 5.588], [6.727, 7.056, 5.738], [1.797, 2.548, 8.575], [10.373, 8.027, 12.546], [4.418, 8.032, 15.356], [5.587, 7.358, 17.375], [3.029, 1.208, 6.661], [1.088, 9.772, 10.975], [6.999, 2.324, 14.148], [9.672, 1.586, 15.399], [5.349, 6.776, 15.771], [7.755, 9.486, 5.463], [6.931, 1.698, 5.239], [4.512, 4.887, 11.37], [5.407, 9.881, 11.59], [6.109, 5.636, 7.871], [7.339, 0.576, 7.599], [9.071, 6.97, 17.014], [2.779, 5.827, 8.476], [5.842, 5.8, 6.284], [6.678, 1.872, 8.366], [9.803, 2.257, 8.044], [6.895, 0.259, 6.04], [4.901, 9.05, 9.471], [10.489, 8.054, 15.046], [0.203, 6.955, 13.786], [10.271, 7.116, 8.256], [10.006, 3.238, 6.725], [9.528, 5.892, 13.823], [4.836, 3.339, 11.057], [5.298, 10.439, 6.043], [2.956, 5.113, 10.925], [5.983, 2.251, 11.291], [10.113, 4.796, 7.171], [2.876, 5.554, 6.877], [8.895, 7.682, 8.914], [6.914, 2.095, 9.947], [0.235, 2.791, 15.249], [5.302, 7.624, 8.938], [0.374, 8.312, 10.984], [0.063, 0.266, 15.079], [8.03, 8.326, 7.709], [4.626, 5.261, 12.906], [1.516, 6.285, 6.292], [5.114, 0.955, 11.704], [0.407, 0.647, 11.632], [4.183, 9.732, 8.208], [8.388, 1.424, 14.441], [0.881, 2.665, 6.076], [4.234, 6.1, 6.153], [9.496, 8.533, 10.131], [6.26, 9.713, 10.167], [4.107, 9.088, 10.919], [1.844, 5.594, 9.855], [3.01, 3.944, 6.683], [10.464, 6.344, 6.832], [6.355, 4.455, 5.468], [4.367, 0.51, 7.246], [0.648, 4.419, 9.737], [0.136, 1.835, 10.53], [6.261, 6.384, 9.265], [2.219, 2.569, 6.995], [7.271, 3.165, 5.883], [0.39, 2.806, 9.296], [5.647, 5.671, 10.538], [9.401, 7.14, 5.826], [5.075, 1.674, 8.149], [4.566, 5.371, 15.881], [9.118, 10.029, 22.333], [9.469, 9.465, 17.655], [7.405, 9.413, 15.48], [5.618, 8.566, 20.94], [9.078, 5.661, 18.63], [2.118, 0.789, 20.753], [2.119, 3.314, 20.942], [7.369, 0.823, 22.709], [5.262, 10.004, 14.818], [2.093, 1.826, 16.968], [3.865, 9.893, 19.1], [7.367, 7.447, 21.23], [3.866, 6.073, 22.701], [6.892, 6.773, 15.399], [1.989, 1.397, 14.594], [2.118, 10.031, 22.334], [3.869, 8.881, 22.761], [9.116, 0.783, 20.75], [7.607, 8.385, 17.166], [7.464, 7.184, 19.125], [1.432, 1.276, 12.731], [7.21, 9.852, 18.554], [4.016, 4.72, 18.576], [5.564, 0.53, 18.69], [3.868, 0.823, 22.705], [2.118, 8.564, 20.942], [6.961, 2.562, 12.541], [5.619, 6.04, 20.748], [2.149, 5.765, 18.6], [3.868, 2.198, 21.234], [9.118, 3.309, 20.945], [5.618, 4.782, 22.33], [7.365, 3.633, 22.76], [3.867, 7.45, 21.231], [0.42, 3.23, 17.412], [7.367, 8.881, 22.756], [3.686, 8.543, 17.529], [7.252, 4.725, 18.45], [0.369, 3.63, 22.76], [7.254, 1.813, 19.089], [5.619, 10.032, 22.333], [9.12, 8.56, 20.942], [0.365, 6.071, 22.71], [8.867, 0.653, 18.647], [3.751, 7.228, 19.127], [9.122, 6.033, 20.749], [2.28, 0.712, 18.629], [2.112, 6.038, 20.751], [3.869, 3.632, 22.759], [9.438, 4.466, 16.987], [0.395, 8.145, 17.06], [0.368, 7.444, 21.235], [5.81, 1.404, 14.713], [5.702, 5.815, 18.761], [3.354, 0.016, 14.686], [0.369, 8.88, 22.761], [7.368, 6.074, 22.701], [3.989, 1.955, 18.825], [2.118, 4.782, 22.333], [7.367, 2.196, 21.235], [0.385, 7.154, 18.952], [2.211, 7.126, 17.043], [0.368, 2.195, 21.234], [5.618, 3.315, 20.939], [5.032, 10.133, 16.931], [0.42, 4.554, 19.014], [0.369, 1.673, 19.029], [5.621, 0.789, 20.752], [9.118, 4.781, 22.333], [0.366, 0.821, 22.705], [9.264, 1.716, 16.98], [5.961, 9.362, 13.0], [3.117, 3.036, 14.791], [7.124, 3.672, 14.952], [3.143, 5.072, 14.247], [8.349, 5.244, 15.326], [1.655, 6.357, 13.765], [9.098, 9.583, 13.942], [1.98, 4.46, 16.984], [3.757, 3.344, 16.878], [1.842, 9.592, 17.52]]}, "structure_after_r2SCAN": {"cell_angstrom": [10.5, 10.5, 28.0], "elements": "O Si O O O O O O O O O O O Si Si Si O O Si Si O O O O Si Si O Si Si O Si O Si O O O O Si O Si Si O O O Si O O O O O Si O O O O O O O Si O Si O Si O O Si Si Si Si O O O O Hf O O O Hf O O O Hf O O Hf O O Hf Hf O O Hf O O O O Hf O O O O Hf Hf O Hf O Hf Hf O Hf O O O Hf O O Hf O O Hf O O O Hf Hf O Hf O O O O Hf Hf O O Hf O O O O O Hf O O O O O Lu Lu O Lu O Lu O", "tags": "1001100011101111001100100000111001101100011111010110100111100001110011001211212221112211222111111221212222212112122211212211211122122112211122211111111111", "positions_angstrom": [[9.57, 0.162, 12.249], [8.002, 7.991, 6.125], [7.133, 3.147, 7.496], [7.844, 6.632, 9.576], [1.245, 7.004, 10.443], [8.863, 3.274, 5.588], [6.727, 7.056, 5.738], [1.797, 2.548, 8.575], [10.414, 8.021, 12.514], [4.461, 7.917, 15.297], [5.615, 7.225, 17.319], [3.029, 1.208, 6.661], [1.122, 9.762, 10.91], [7.007, 2.262, 14.16], [9.679, 1.491, 15.345], [5.393, 6.658, 15.711], [7.755, 9.486, 5.463], [6.931, 1.698, 5.239], [4.519, 4.887, 11.349], [5.417, 9.886, 11.562], [6.109, 5.636, 7.871], [7.339, 0.576, 7.599], [9.09, 6.824, 16.956], [2.779, 5.827, 8.476], [5.842, 5.8, 6.284], [6.678, 1.872, 8.366], [9.803, 2.257, 8.044], [6.895, 0.259, 6.04], [4.92, 9.051, 9.456], [10.472, 7.982, 15.01], [0.278, 6.937, 13.728], [10.271, 7.116, 8.256], [10.006, 3.238, 6.725], [9.674, 5.795, 13.743], [4.856, 3.346, 11.025], [5.298, 10.439, 6.043], [2.955, 5.102, 10.934], [5.977, 2.24, 11.281], [10.113, 4.796, 7.171], [2.876, 5.554, 6.877], [8.895, 7.682, 8.914], [6.919, 2.078, 9.953], [0.236, 2.704, 15.214], [5.341, 7.645, 8.905], [0.398, 8.309, 10.939], [0.079, 0.183, 15.008], [8.03, 8.326, 7.709], [4.654, 5.226, 12.899], [1.516, 6.285, 6.292], [5.088, 0.952, 11.691], [0.444, 0.628, 11.575], [4.183, 9.732, 8.208], [8.388, 1.335, 14.398], [0.881, 2.665, 6.076], [4.234, 6.1, 6.153], [9.501, 8.537, 10.129], [6.272, 9.736, 10.148], [4.132, 9.065, 10.911], [1.852, 5.582, 9.846], [3.01, 3.944, 6.683], [10.464, 6.344, 6.832], [6.355, 4.455, 5.468], [4.367, 0.51, 7.246], [0.649, 4.421, 9.735], [0.156, 1.834, 10.515], [6.272, 6.392, 9.256], [2.219, 2.569, 6.995], [7.271, 3.165, 5.883], [0.387, 2.813, 9.282], [5.631, 5.707, 10.534], [9.401, 7.14, 5.826], [5.075, 1.674, 8.149], [4.605, 5.257, 15.85], [9.124, 9.843, 22.281], [9.483, 9.318, 17.624], [7.414, 9.319, 15.469], [5.624, 8.38, 20.887], [9.084, 5.515, 18.579], [2.124, 0.603, 20.701], [2.125, 3.128, 20.889], [7.375, 0.637, 22.656], [5.284, 9.935, 14.787], [2.108, 1.679, 16.918], [3.881, 9.734, 19.042], [7.373, 7.261, 21.177], [3.873, 5.887, 22.648], [6.935, 6.66, 15.33], [2.001, 1.299, 14.543], [2.125, 9.845, 22.282], [3.875, 8.695, 22.708], [9.122, 0.597, 20.698], [7.624, 8.253, 17.111], [7.476, 7.029, 19.075], [1.482, 1.228, 12.679], [7.21, 9.708, 18.499], [4.03, 4.572, 18.525], [5.572, 0.384, 18.63], [3.875, 0.637, 22.652], [2.125, 8.378, 20.89], [6.926, 2.526, 12.564], [5.625, 5.854, 20.696], [2.158, 5.613, 18.545], [3.874, 2.012, 21.182], [9.124, 3.123, 20.892], [5.624, 4.596, 22.278], [7.371, 3.447, 22.707], [3.873, 7.264, 21.179], [0.43, 3.092, 17.377], [7.373, 8.695, 22.704], [3.693, 8.392, 17.468], [7.262, 4.569, 18.43], [0.376, 3.444, 22.707], [7.261, 1.656, 19.04], [5.625, 9.846, 22.281], [9.126, 8.374, 20.889], [0.372, 5.885, 22.657], [8.874, 0.504, 18.589], [3.763, 7.074, 19.069], [9.128, 5.847, 20.696], [2.288, 0.558, 18.572], [2.119, 5.852, 20.698], [3.875, 3.446, 22.707], [9.453, 4.333, 16.95], [0.405, 8.008, 17.012], [0.374, 7.258, 21.182], [5.826, 1.354, 14.782], [5.713, 5.666, 18.695], [3.38, -0.068, 14.646], [0.375, 8.694, 22.709], [7.374, 5.888, 22.648], [3.983, 1.803, 18.808], [2.124, 4.596, 22.28], [7.373, 2.01, 21.182], [0.393, 7.004, 18.91], [2.213, 6.975, 16.985], [0.375, 2.009, 21.181], [5.624, 3.129, 20.887], [5.024, 10.004, 16.883], [0.428, 4.398, 18.98], [0.381, 1.514, 18.989], [5.627, 0.603, 20.7], [9.124, 4.595, 22.281], [0.372, 0.635, 22.653], [9.281, 1.572, 16.933], [6.02, 9.378, 12.964], [3.109, 2.952, 14.746], [7.197, 3.598, 14.978], [3.145, 5.013, 14.211], [8.46, 5.177, 15.249], [1.766, 6.441, 13.745], [9.09, 9.516, 13.85], [1.995, 4.313, 16.95], [3.78, 3.193, 16.818], [1.85, 9.441, 17.478]]}, "run_times": ["melt and quench of 2 cells with the learned potential PET-MAD, 64 runs (154 atoms): 1,735 to 4,875 s each on 4 vCPUs (AMD EPYC, Intel Xeon).", "r²SCAN relaxation, 128 runs (154 atoms): 93 to 988 s each on 16 vCPUs (AMD EPYC, Intel Xeon).", "HSE06 single point, 4 runs (154 atoms): 385 to 633 s each on 16 vCPUs (AMD EPYC, Intel Xeon)."]}